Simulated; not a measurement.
{"formula": "MgTe2O5", "space_group": "Pbcn", "property": "Bader charges", "method": {"name": "r²SCAN, with Bader's analysis of the density", "program": "our DFT code", "known_error": "In our tests on over 100 crystals, our DFT code's and VASP's mean charges of an element differed by 0.01 e in the median, and by about 0.3 e at most, in perchlorates, where our DFT code's match a calculation with all the electrons."}, "notes": ["Sites are numbered by element in the order of the structure's list, and are given only where an element's atoms differ by 0.05 e or more.", "A Bader charge is not an oxidation state: in a salt it's usually smaller, and in an alloy it also counts how the atoms share the space.", "Our own script averages the atoms' charges, and gives any maximum of the density on a bond between two like atoms of a non-metal or metalloid to those atoms.", "The values leave out spin–orbit coupling.", "The remaining notes are on the crystal's structure and ground state.", "The gap in r²SCAN is typically 20 to 30% too narrow, by our tests."], "structure": {"cell": {"a": 7.291, "b": 10.697, "c": 5.988}, "sites": [["Mg", "4c", 0, 0.0574, 0.25], ["Te", "8d", 0.1347, 0.3455, 0.009], ["O", "4c", 0, 0.4372, 0.25], ["O", "8d", 0.1485, 0.066, 0.5504], ["O", "8d", 0.1897, 0.2051, 0.1832]], "relaxed_in": "r²SCAN", "starting_structure": "a measured one from the Crystallography Open Database"}, "values": {"mean_charges_e": {"Mg": 1.78, "Te": 2.4, "O": -1.31}, "charges_of_unlike_sites_e": {"O1": -1.26, "O2": -1.35, "O3": -1.3}, "mean_basin_volumes_Å3": {"Mg": 4.8, "Te": 17.1, "O": 15.5}}, "ground_state": {"method": "r²SCAN", "program": "our DFT code", "energy_above_hull_meV_per_atom": 10, "magnetic_order": "none"}, "run_times": {"this_property": ["Our DFT code, r²SCAN single point with Bader charges (32 atoms, 80 k-points): 16 s on 16 vCPUs (AMD EPYC)."]}}